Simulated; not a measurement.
{"formula": "Ag14ZnIn", "space_group": "Amm2", "property": "orbital make-up of the electronic states", "method": {"name": "r²SCAN, with Löwdin's projections of the states", "program": "our DFT code", "known_error": "In our tests on 61 crystals, our DFT code and VASP agreed within 0.05 eV on a centre and 1 point on a share nine times in ten, but another choice of orbitals often changes a share by 10 to 60% of itself, and typically moves a centre by 0.1 eV, or by 0.3 for an early metal's d and 0.7 for a metal's p."}, "notes": ["Our DFT code projects the states on free atoms' orbitals, made orthogonal by Löwdin's method, and our own script averages over energy, so counts and shares are approximate.", "A shell's centre is the mean energy of the middle 80% of its filled states, over all its element's atoms, and its marks are the means around their 10% and 90% points. Its count includes its share of the bonds, so a formally empty shell has one too.", "In our tests against measurement (in arXiv:1505.05245 and arXiv:2007.11150), r²SCAN put the d states of Zn and Cd 1.6 to 3.2 eV too high.", "Energies are from the Fermi level, and states are counted down to −12 eV, or −17 for Zn 3d, In 5s and In 5p. A shell may have gaps between its marks, so its centre is a mean and needn't be a level. Weight in a distant band can pull a mark far out, and the centre too.", "Densities of states are of both spins, and are converged to about 5%, except beside narrow peaks and in dips. Those at the Fermi level are averaged over about 0.1 eV, so beside a steep edge they take in its tail.", "These states are calculated without spin–orbit coupling, which would split In 5p."], "caution": "Some of these results are doubtful; see the notes after them.", "structure": {"cell": {"a": 9.521, "b": 5.874, "c": 9.947}, "sites": [["Ag", "2a", 0, 0, 0.0002], ["Ag", "2a", 0, 0, 0.5], ["Ag", "4c", 0.2459, 0, 0.1696], ["Ag", "4c", 0.2513, 0, 0.6705], ["Ag", "4d", 0, 0.2486, 0.7506], ["Ag", "4e", 0.5, 0.2486, 0.0911], ["Ag", "8f", 0.2503, 0.2464, 0.9197], ["Zn", "2b", 0.5, 0, 0.8414], ["In", "2b", 0.5, 0, 0.341]], "relaxed_in": "r²SCAN", "starting_structure": "a calculated one from the Alexandria database"}, "values": {"filled_shells": {"Ag 4d": {"electrons_per_atom": 9.9, "centre_eV": -4.88, "lower_mark_eV": -6.2, "upper_mark_eV": -3.6}, "Zn 3d": {"electrons_per_atom": 10.0, "centre_eV": -7.7, "lower_mark_eV": -7.8, "upper_mark_eV": -7.2}, "In 5s": {"electrons_per_atom": 1.4, "centre_eV": -6.12, "lower_mark_eV": -8.6, "upper_mark_eV": -1.4}, "In 5p": {"electrons_per_atom": 2.9, "centre_eV": -3.43, "lower_mark_eV": -6.7, "upper_mark_eV": -0.6}}, "states_at_the_fermi_level_per_eV_per_atom": 0.31, "mean_states_per_eV_per_atom_in_ranges_from_the_fermi_level": {"−1.5 to 0 eV": 0.26, "−0.3 to 0 eV": 0.27, "0 to 0.3 eV": 0.29, "0 to 1.5 eV": 0.26}, "shares_at_the_fermi_level_percent": {"Ag 4d": 13, "In 5p": 12, "In 5s": 2, "the rest": 73}, "states_at_the_fermi_level_per_eV_per_atom_of_its_element": {"Ag 4d": 0.045, "Zn 3d": 0.006, "In 5s": 0.12, "In 5p": 0.58}}, "ground_state": {"method": "r²SCAN", "program": "our DFT code", "energy_above_hull_meV_per_atom": 16, "magnetic_order": "none"}, "notes_on_the_results": {"notes": ["Within 1.5 eV of the Fermi level the density of states, per eV and atom and averaged over about 0.1 eV, is highest (0.31) at the Fermi level. Within 1.5 eV of the Fermi level it is lowest (0.23) at −0.45 eV.", "The rest of the states lies in shells that aren't named, such as most elements' outer s, or in no orbital, as between the atoms. At the Fermi level it is so large that the named shells are a poor description. Most metals' empty p shells aren't projected on, so their neighbours' counts and shares take in part of that weight."]}, "run_times": {"this_property": ["Our DFT code, r²SCAN single point with density of states (16 atoms, 196 k-points, 1,183-point k-mesh for the density of states): 2.6 min on 16 vCPUs (Intel Xeon)."]}}